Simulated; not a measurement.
{"formula": "Ba2MnZrS6", "space_group": "P2_1/c", "property": "altermagnetism and spin splitting", "method": {"name": "r²SCAN", "program": "dft", "known_error": "Its classing of a given order agreed with a second analysis for all 137 antiferromagnets in our tests, so it is as sure as the calculated order and structure."}, "notes": ["These values belong to the calculated collinear order, which may well not be the real one, and another order would have others.", "The remaining notes are on the crystal's structure and ground state.", "r²SCAN can give a metal moments that are too large, or that the real one lacks, and can choose the wrong order."], "caution": "Some of these results are doubtful; see the notes after them.", "values": {"is_altermagnet": false, "largest_spin_moment_within_a_sphere_μB": 3.17, "best_other_order_less_best_altermagnet_meV_per_magnetic_atom": -0.4}, "structure": {"cell": {"a": 6.925, "b": 6.852, "c": 11.93, "beta": 125.35}, "sites": [["Ba", "4e", 0.2451, 0.0267, 0.7491], ["Mn", "2a", 0, 0, 0], ["Zr", "2d", 0.5, 0, 0.5], ["S", "4e", 0.1903, 0.2312, 0.4747], ["S", "4e", 0.2405, 0.7162, 0.4733], ["S", "4e", 0.2917, 0.5032, 0.7418]], "relaxed_in": "r²SCAN", "starting_structure": "a calculated one from the Alexandria database"}, "ground_state": {"method": "r²SCAN", "program": "dft", "energy_above_hull_meV_per_atom": 93, "magnetic_order": "antiferromagnetic"}, "notes_on_the_results": {"notes": ["In the calculated order, spins are opposed in all of the Mn–Mn pairs at 6.85 Å and in half at 6.88 Å. The real crystal's pattern can be another.", "It isn't an altermagnet, since a translation takes one spin's atoms to the other's, which makes the two spins' bands the same at every k-point. Of the orders that were searched, the best altermagnet lies within 4 meV per Mn of it, which is too close to rank. That compares the best order of each sort on the structure and k-points of the search's rougher runs, and so leaves out what each gains by relaxing. The two oppose about the same shares of the near pairs of spins, so a list of orders by those shares may show them as one.", "The remaining notes are on the crystal's structure and ground state.", "The ground state's bands, in r²SCAN, touch or overlap only slightly, and that functional can close a real gap."]}}